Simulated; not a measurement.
{"formula": "PuPd", "space_group": "Pnma", "property": "surface energy and work function", "of": {"face": "(1 0 0)", "termination": "Pu, with Pd at 0.98 Å beneath it as cut"}, "method": {"name": "r²SCAN on a slab", "program": "dft"}, "notes": ["The cut breaks 23.3 Pu–Pd (3.01 to 3.13 Å) bonds per nm², for the two new faces together.", "The slab is bare and stoichiometric. A learned potential (PET-OMat) chose its cut and starting positions, from which r²SCAN relaxed it.", "The values leave out spin–orbit coupling.", "The remaining notes are on the crystal's structure and ground state.", "A real form can lie above another if it is made at high pressure or temperature. DFT can also misrank two forms, as r²SCAN puts rutile above anatase, and hcp Co above bcc.", "A partly filled 5f shell has several states in r²SCAN, and a calculation can end in one that is up to 0.1 eV per atom above the lowest, with another gap and another ranking of the magnetic orders. In our tests, r²SCAN's volumes for metals with moments on plutonium ran from 6% too small to 10% too large.", "The ground state's moments on plutonium are the spins alone, without the orbital moments that spin–orbit coupling brings. The real moments on plutonium, and their order, may be quite different, and in many such metals they vanish.", "DFT can miss strong correlation in the 5f bands of plutonium, so the real states at the Fermi level may be quite different.", "r²SCAN can give a metal moments that are too large, or that the real one lacks, and can choose the wrong order."], "caution": "Some of these results are doubtful; see the notes after them.", "values": {"surface_energy_J_per_m2": null, "work_function_eV": null}, "structure": {"cell": {"a": 7.253, "b": 4.487, "c": 5.749}, "sites": [["Pu", "4c", 0.1797, 0.25, 0.1447], ["Pd", "4c", 0.044, 0.25, 0.6486]], "relaxed_in": "r²SCAN", "starting_structure": "a measured one from the Crystallography Open Database", "slab": {"atoms": 16, "thickness_A": 14.5, "surface_cell": {"a": 4.49, "b": 5.75, "gamma": 90.0}}}, "ground_state": {"method": "r²SCAN", "program": "dft", "energy_above_hull_meV_per_atom": 12, "magnetic_order": "ferromagnetic", "kind_of_order_is_decided_in_this_method": false}, "notes_on_the_results": {"notes": ["The slab, or the cell that it's set against, may not have kept the crystal's state of spins and orbitals. So its figures are unreliable, and none is given as a value.", "The remaining notes are on the crystal's structure and ground state.", "The crystal lies 12 meV per atom above another structure of this formula, one built by analogy with a form of SmPd, in space group Cmcm.", "The magnetic order is undecided, since the lowest states are too close to rank with confidence."], "on_the_method": {"known_error": "None applies, since it gives no value."}}, "run_times": {"this_property": ["The learned potential PET-OMat, first guess at the structure, which DFT may not use (8 atoms): 11 s on 4 vCPUs (AMD EPYC).", "The learned potential PET-OMat, screening and relaxations of candidate slabs, 3 runs (at most 96 atoms): from 48 s (1 face) to 2.7 min (13 faces) on 16 vCPUs (AMD EPYC), summing to 4.3 min.", "r²SCAN relaxation in a fixed cell, with its SCF unconverged, 4 runs (spin-polarised, cell with vacuum): from 5.0 min (16 atoms, 45 k-points) to 21 min (32 atoms, 28 k-points) on 16 vCPUs (AMD EPYC), summing to 41 min.", "r²SCAN relaxation in a fixed cell, unfinished (32 atoms, 28 k-points, spin-polarised, cell with vacuum): 5.0 h on 32 vCPUs (AMD EPYC).", "r²SCAN relaxation in a fixed cell, 2 runs (16 atoms, spin-polarised, cell with vacuum): 65 min (45 k-points, 5 steps) and 1.9 h (63 k-points, 4 steps) on 16 vCPUs (AMD EPYC).", "r²SCAN relaxation in a fixed cell (16 atoms, 63 k-points, spin-polarised, cell with vacuum, 5 steps): 23 min on 32 vCPUs (AMD EPYC).", "r²SCAN single point, 5 runs (spin-polarised): from 8.7 min to 45 min (both of those: 16 atoms, 130 k-points, cell with vacuum) on 32 vCPUs, summing to 94 min.", "r²SCAN single point, with its SCF unconverged, 4 runs (spin-polarised): from 5.4 min (8 atoms, 1,170 k-points) to 9.8 min (16 atoms, 104 k-points, cell with vacuum) on 16 vCPUs (AMD EPYC), summing to 31 min.", "Together these used 290 vCPU-hours.", "These runs were for 4 cuts of its faces together."]}}